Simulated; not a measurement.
{"formula": "Ba2Ag6AuZn", "space_group": "C2/m", "property": "optical response and colour of a metal", "method": {"name": "r²SCAN", "program": "dft", "known_error": "In our tests on 21 metals, its reflectance near 633 nm missed the measured one by 4 percentage points in the median, but by 19 to 28 in copper, TiN and AuAl₂, and in an earlier test by 38 in VN."}, "notes": ["The spectrum is that of independent particles, without local fields or spin–orbit coupling. The free electrons' damping isn't calculated, but taken as 0.1 eV. The transitions between bands are smeared by 0.1 eV, and their lifetimes, which would smooth peaks and dips, are left out.", "A reflectance is a flat surface's at normal incidence, and the colour is that of its mirror reflection in daylight. They and ε are means over polarisations. The film is free-standing and has that mean ε, and the sunlight is AM1.5G. The sphere is far smaller than the wavelength, and a value for a range is a mean over photon energy.", "r²SCAN puts the filled d bands of Ag too high, so any transitions from them begin too low, in a true metal by some tenths of an eV.", "The lowest plasmon is taken as the first energy at which ε₁ rises through zero with an ε₂ under 2, or under 5 if that zero is sharp. The strongest peak of energy loss can lie far higher."], "values": {"unscreened_plasma_energy_of_free_electrons_eV": 3.52, "least_unscreened_plasma_energy_over_polarisations_eV": 2.36, "polarisation_of_plasmon_and_onset": "in the direction in which the crystal conducts best", "lowest_plasmon_eV": 7.73, "interband_onset_eV": null, "reflectance_percent": {"450 nm": 58, "550 nm": 65, "633 nm": 67, "650 nm": 68}, "permittivity_at_633_nm": {"ε1": -10, "ε2": 11}, "interband_ε2": {"0.5 eV": 72, "0.75 eV": 43, "1 eV": 36, "1.25 eV": 28, "1.5 eV": 19, "2 eV": 10, "3 eV": 3.8, "5 eV": 4.3}, "plasmonic_quality_−ε1/ε2_at_633_nm": 0.94, "colour_CIELAB": {"L*": 84, "a*": 0, "b*": 6, "C*": 6}, "sunlight_absorbed_by_an_opaque_piece_percent": 33, "daylight_through_a_10_nm_film_percent": 41, "width_of_hyperbolic_range_eV": 0.0, "absorption_of_a_small_sphere_in_water_um2_per_um3": {"400 to 700 nm": 39, "700 to 1350 nm": 5.3}, "mean_interband_ε2_from_800_to_2500_nm": 36}, "structure": {"cell": {"a": 13.127, "b": 5.621, "c": 9.142, "beta": 131.41}, "sites": [["Ba", "4i", 0.2668, 0, 0.817], ["Ag", "4i", 0.2504, 0, 0.4049], ["Ag", "8j", 0.0202, 0.2477, 0.2833], ["Au", "2a", 0, 0, 0], ["Zn", "2d", 0, 0.5, 0.5]], "relaxed_in": "r²SCAN", "starting_structure": "a calculated one from the Alexandria database"}, "ground_state": {"method": "r²SCAN", "program": "dft", "energy_above_hull_meV_per_atom": 92, "magnetic_order": "none"}, "notes_on_the_results": {"notes": ["The free electrons' plasma energy is 3.52 eV (4.1 along b, 3.9 at 10° from c and 2.4 at 51° from a). The plasmon is given for light polarised in the direction in which the crystal conducts best. That polarisation's ε₁ first rises through zero at 3.56 eV, but with an ε₂ of 3.4 that is too damped to count as a plasmon. With such a loss a zero counts only if its width is under a fifth of its energy, and this one's width is 1.23 eV. The lowest zero that is sharp, or has little loss, is the plasmon at 7.73 eV.", "Up to 8 eV, the mean ε₂ of the transitions between bands has a local peak of 4.8 at 4.5 eV. For light polarised in the direction in which the crystal conducts best, the ε₂ of the transitions between bands is already over 1 at 0.3 eV, the lowest energy that is looked at, so no onset is given. A clear window, in which it stays under 1 just above the plasmon, is looked for only where the plasmon lies under 5 eV.", "At 633 nm, depending on the polarisation, the reflectance runs from 63 to 73%, a contrast of 9 points by the unrounded values.", "Between 0.5 and 5 eV, a small sphere of it in water absorbs with its most prominent peak at 3.12 eV, where its cross-section for each volume is 89 μm² per μm³ and ε is −3.2 + 3.1i for the polarisation that absorbs most. The sphere's plasmon needs ε₁ near −3.5 and a small ε₂.", "From 3.75 eV to 5.15 eV, ε₁ is negative for one polarisation and positive for another, and that is the widest of several such stretches. But to count as hyperbolic it has to be larger in size than ε₂ in both, and no such range is 0.05 eV wide. Within that stretch it comes nearest at 4.64 eV, where ε is −0.87 + 4.4i at 29° from c and 0.67 + 4.3i at 13° from a."]}, "run_times": {"this_property": ["r²SCAN single point with independent-particle optics (10 atoms, 256 k-points, 128-point k-mesh for the optics, 164 bands, k·p interpolation between the k-points): 91 s on 16 vCPUs (Intel Xeon)."]}}